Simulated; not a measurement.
{"formula": "KHF2", "space_group": "I4/mcm", "property": "relaxed structure and ground state", "method": {"name": "AM05", "program": "VASP 6.6.1", "in_general": "The crystal is relaxed with density functional theory in VASP, a plane-wave PAW code, using AM05, a GGA functional, with spin. DFT starts from a learned potential's guess (PET-MAD or PET-OMat) where that lies near the starting structure, and from the starting structure too where the guess goes far. A few collinear magnetic orders are tried wherever a moment survives, and the relaxation keeps the starting symmetry unless such an order lowers it. All this is at 0 K, for perfectly ordered crystals, without zero-point energy, spin–orbit coupling, a Hubbard U or long-range dispersion forces. VASP gives the energies, forces and stresses, and our own optimiser moves the atoms and the cell, with the stress corrected for the finite cutoff."}, "structure": {"cell": {"a": 5.71, "c": 6.883}, "sites": [["K", "4a", 0, 0, 0.25], ["H", "4d", 0, 0.5, 0], ["F", "8h", 0.142, 0.642, 0]], "relaxed_in": "AM05", "starting_structure": "a measured one from the Crystallography Open Database", "before_relaxation": {"space_group": "I4/mcm", "cell": {"a": 5.67, "c": 6.81}, "sites": [["K", "4a", 0, 0, 0.25], ["H", "4d", 0, 0.5, 0], ["F", "8h", 0.1408, 0.6408, 0]]}}, "values": {"volume_Å3_per_atom": 14.03, "density_g_per_cm3": 2.31, "band_gap_eV": 7.08, "least_direct_gap_eV": 7.13, "magnetic_order": "none"}, "measured": ["Measured at an unlisted temperature: a = 5.670 Å and c = 6.810 Å (Peterson and Levy, The Journal of Chemical Physics, 1952; COD 1009029). The relaxed volume is 2.5% larger. In the measured cell, the relaxed fractional coordinates put every atom within 0.01 Å of its measured place."], "notes_on_the_results": {"notes": ["Relaxed KHF₂: space group I4/mcm, 8 atoms in the primitive cell, 14.03 Å³ per atom, 2.31 g/cm³", "Neighbours: K has 8 F at 2.79 Å [KF₈ square antiprism]. H has 2 F at 1.15 Å (180° apart). F has 1 H at 1.15 Å and 4 K at 2.79 Å. The shortest K–K distance is 3.44 Å.", "Elemental F couldn't be calculated in AM05, so there is no formation energy.", "Magnetism: no moments survive from a start with parallel spins.", "Band gap (AM05): 7.08 eV, indirect, from the zone-boundary point k = (0, 0, 1) to Γ. The least direct gap is 7.13 eV, at Γ. Here k is in the reciprocal axes of the conventional cell."]}, "run_times": {"this_calculation": ["VASP, AM05 single point, 2 runs (8 atoms): 14 s (192 k-points) and 15 s (75 k-points, spin-polarised, light settings) on 16 vCPUs (Intel Xeon).", "The learned potential PET-OMat, finite-difference Hessian to precondition DFT's relaxation (8 atoms): 13 s on 4 vCPUs (AMD EPYC).", "VASP, AM05 relaxation (8 atoms, 75 k-points, 4 steps): 26 s on 16 vCPUs (Intel Xeon).", "VASP, AM05 single point with band energies (8 atoms, 5×5×5 k-mesh, bands at 77 k-points): 33 s on 16 vCPUs (Intel Xeon).", "Together these used 24 vCPU-minutes."]}}